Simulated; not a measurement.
{"formula": "CaAl2", "space_group": "Fd-3m", "property": "relaxed structure and ground state", "method": {"name": "r²SCAN+rVV10", "program": "dft", "in_general": "The crystal is relaxed with density functional theory in a plane-wave PAW code, using r²SCAN+rVV10, with spin. That is r²SCAN, a meta-GGA functional, with the nonlocal rVV10 term for dispersion forces. DFT starts from a learned potential's guess (PET-MAD or PET-OMat) where that lies near the starting structure, and from the starting structure too where the guess goes far. A few collinear magnetic orders are tried wherever a moment survives, and the relaxation keeps the starting symmetry unless such an order lowers it. All this is at 0 K, for perfectly ordered crystals, without zero-point energy, spin–orbit coupling or a Hubbard U."}, "structure": {"origin_choice": 2, "cell": {"a": 7.966}, "sites": [["Ca", "8a", 0.125, 0.125, 0.125], ["Al", "16d", 0.5, 0.5, 0.5]], "relaxed_in": "r²SCAN+rVV10", "starting_structure": "a measured one from the Crystallography Open Database", "before_relaxation": {"space_group": "Fd-3m", "origin_choice": 2, "cell": {"a": 8.02}, "sites": [["Ca", "8a", 0.125, 0.125, 0.125], ["Al", "16d", 0.5, 0.5, 0.5]]}}, "values": {"volume_Å3_per_atom": 21.06, "density_g_per_cm3": 2.47, "formation_energy_eV_per_atom": -0.367, "cohesive_energy_eV_per_atom": 3.6, "band_gap_eV": 0.0, "magnetic_order": "none"}, "measured": ["Measured at an unlisted temperature: a = 8.020 Å (Zeitschrift für Kristallographie 100, 540, 1939; COD 1010450). Cells that old were often given in kX units, and so may be 0.2% too short. The relaxed volume is 2.0% smaller."], "notes_on_the_results": {"notes": ["Relaxed CaAl₂: space group Fd-3m, 6 atoms in the primitive cell, 21.06 Å³ per atom, 2.47 g/cm³", "Neighbours: Ca has 12 Al at 3.30 Å and 4 Ca at 3.45 Å. Al has 6 Al at 2.82 Å and 6 Ca at 3.30 Å [icosahedron].", "Formation energy: −0.367 eV per atom, from fcc Ca (space group Fm-3m) and fcc Al (space group Fm-3m).", "Cohesive energy: 3.60 eV per atom, from free atoms. The elements' own are Ca 2.21, Al 3.74.", "Magnetism: no moments. No lower state came from starting with parallel or opposed spins.", "Band gap (r²SCAN+rVV10): none, so it is a metal. The density of states at the Fermi level, averaged over about 0.1 eV, is 0.41 per eV per atom."]}, "run_times": {"this_calculation": ["r²SCAN+rVV10 single point, 8 runs (6 atoms): from 2 s (8×8×8 k-mesh, light settings) to 20 s (4×4×4 k-mesh, spin-polarised) on 4 vCPUs, summing to 58 s.", "r²SCAN+rVV10 single point, 3 runs (12 atoms, spin-polarised, light settings): from 12 s (256 k-points) to 18 s (216 k-points) on 16 vCPUs, summing to 45 s.", "r²SCAN+rVV10 relaxation (6 atoms, 7×7×7 k-mesh, 4 steps): 24 s on 4 vCPUs (Intel Xeon).", "r²SCAN+rVV10 single point with band energies (6 atoms, 7×7×7 k-mesh, bands at 72 k-points): 4 s on 4 vCPUs (AMD EPYC).", "Together these used 18 vCPU-minutes."]}}